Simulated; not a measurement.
{"formula": "Hg3MoTe2F6", "space_group": "C2/m", "property": "electric field gradients and quadrupole couplings", "method": {"name": "r²SCAN+U+rVV10 (U = 2.7 eV on Mo)", "program": "dft", "known_error": "In our tests on 74 crystals, none a known magnet or with a U, 83 quadrupole couplings lay typically 10% from the measured ones, but small ones can be far off, and in four salts with nearly degenerate d orbitals Fe's Mössbauer splittings were mostly 1.6 to 3 times too large."}, "notes": ["The gradients are for atoms at rest. Vzz is the tensor's principal value of largest size. A coupling is the size of eQVzz/h, for the isotope's tabulated quadrupole moment Q (Stone, IAEA, INDC(NDS)-0833, 2021). A site's number counts its element's sites in the structure's order. The gradients are calculated with harder PAW data than usual, which can change the gradients at elements other than Hg by about a tenth.", "Spin–orbit coupling is left out, which can move the gradients at and beside Hg and Te. In our tests it moved some heavy elements' by next to nothing, and Bi's in Bi₂Se₃ by over half.", "The gradients are those of the magnetic state, whose order, uneven filling of the orbitals or slight distortion can give a site a gradient or an asymmetry that the structure's symmetry forbids. Where it makes a site's atoms differ, the largest is given. An NQR line leaves out the hyperfine field of that order, which would split it.", "The remaining notes are on the crystal's structure and ground state.", "r²SCAN+U+rVV10 can choose the wrong magnetic order, or give one to a crystal that really has none."], "caution": "Some of these results are doubtful; see the notes after them.", "structure": {"cell": {"a": 13.592, "b": 7.293, "c": 4.9, "beta": 100.28}, "sites": [["Hg", "2a", 0, 0, 0], ["Hg", "4f", 0.25, 0.25, 0.5], ["Mo", "2d", 0, 0.5, 0.5], ["Te", "4i", 0.1989, 0, 0.1026], ["F", "4i", 0.3977, 0, 0.7311], ["F", "8j", 0.0739, 0.2961, 0.7133]], "relaxed_in": "r²SCAN+U+rVV10 (U = 2.7 eV on Mo)", "starting_structure": "a calculated one from the Alexandria database"}, "values": {"sites": {"Mo": {"Vzz_1e21_V_per_m2": -15.0, "asymmetry": 0.09, "isotope": "95Mo", "quadrupole_coupling_size_MHz": 7.96, "highest_NQR_line_MHz": 2.39}, "Te": {"Vzz_1e21_V_per_m2": -17.8, "asymmetry": 0.55}, "F1": {"Vzz_1e21_V_per_m2": 6.15, "asymmetry": 0.94}, "F2": {"Vzz_1e21_V_per_m2": 7.59, "asymmetry": 0.69}}}, "ground_state": {"method": "r²SCAN+U+rVV10", "program": "dft", "energy_above_hull_meV_per_atom": 0, "magnetic_order": "ferromagnetic", "kind_of_order_is_decided_in_this_method": false}, "notes_on_the_results": {"notes": ["Where the asymmetry is near 1, Vzz's sign and axis say little.", "The remaining notes are on the crystal's structure and ground state.", "The magnetic order is undecided, since the lowest states are too close to rank with confidence.", "The gap depends on the order: in r²SCAN+U+rVV10 and on the same k-points, another state, with opposed spins and no net moment, has a gap that is 0.15 eV wider.", "The electrons with a U may settle in several states, and this is the lowest that a search found in this cell.", "The gap in r²SCAN+U+rVV10 may be too narrow, but a U on Mo or W can also open a gap in a crystal that is really a metal."]}, "run_times": {"this_property": ["r²SCAN+U+rVV10 single point with electric field gradients (12 atoms, 192 k-points, spin-polarised, 800 eV cutoff): 82 s on 16 vCPUs (Intel Xeon)."]}}